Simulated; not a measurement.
{"formula": "LiBeN2H5F4", "space_group": "Pna2_1", "property": "point defect", "of": {"defect": "F vacancy", "site": ["F", "4a", -0.0025, 0.8587, 0.4821]}, "method": {"name": "DD-RSH-CAM supercell at one k-point, with the atoms held where r²SCAN left them after a search in PBEsol, and corrected for its size", "program": "VASP 6.6.1, with our DFT code for the band gap and the permittivities, and pydefect 0.10.1 for the correction", "known_error": "Seven anion vacancies' levels were 0.2 eV from measured ones on average."}, "notes": ["VASP then ran DD-RSH-CAM on four of the defect's structures and on the perfect cell, with the atoms held. Those are the states that were stable in r²SCAN or might become so, and the hybrid hasn't tested any other charge. The valence-band top is the perfect cell's highest level, moved by r²SCAN's step from its k-point to the true top, and the gap of 11.2 eV is DD-RSH-CAM's by our DFT code. DD-RSH-CAM's share of exact exchange falls from 100% at short range to 50% at long range, which is the inverse of the crystal's electronic permittivity, and is half way between at 0.3 Å.", "Only the nearest neighbours are listed, so longer bonds may be left out.", "The remaining notes are on the crystal's structure and ground state.", "The gap in r²SCAN is typically 20 to 30% too narrow, by our tests."], "caution": "Some of these results are doubtful; see the notes after them.", "structure": {"cell": {"a": 9.789, "b": 8.807, "c": 5.046}, "sites": [["Li", "4a", 0.1817, 0.0635, 0], ["Be", "4a", 0.158, 0.8712, 0.4995], ["N", "4a", 0.0222, 0.5868, 0.9861], ["N", "4a", 0.0562, 0.275, 0.4916], ["H", "4a", 0.0099, 0.5397, 0.8009], ["H", "4a", 0.0265, 0.1986, 0.349], ["H", "4a", 0.0463, 0.2265, 0.6766], ["H", "4a", 0.122, 0.6174, 0.0039], ["H", "4a", 0.1575, 0.3009, 0.4593], ["F", "4a", -0.0025, 0.8587, 0.4821], ["F", "4a", 0.195, 0.8868, 0.8003], ["F", "4a", 0.2029, 0.015, 0.3496], ["F", "4a", 0.2215, 0.7274, 0.3803]], "relaxed_in": "r²SCAN", "starting_structure": "a measured one from the Crystallography Open Database"}, "values": {"host_band_gap_eV": 11.18, "stable_charges": null, "transition_levels": [{"charges": "+2/+1", "above_valence_band_eV": 0.52, "below_conduction_band_eV": 10.66}, {"charges": "+1/-1", "above_valence_band_eV": null, "below_conduction_band_eV": null}]}, "ground_state": {"method": "r²SCAN", "program": "our DFT code", "energy_above_hull_meV_per_atom": 107, "magnetic_order": "none"}, "notes_on_the_results": {"notes": ["Charges from +3 to −1 were calculated, in a supercell of 104 atoms whose images lie 10.1 Å apart. There, at one mean-value k-point, away from Γ, VASP relaxed 17 defect structures with PBEsol, and then, with r²SCAN, the best at each charge that the defect held. A relaxation stops, often at its first step in the second functional, once it is predicted to gain under 4 meV more in the first or 8 meV in the second, and that gain is counted. One that runs out of steps may have up to 50 meV left. The size correction (after Kumagai and Oba) uses a static permittivity of 4.6 to 6.0 by axis. Of three sites it is on the one that is lowest at a charge of +1, by 0.13 and 0.24 eV in PBEsol. Its other charges were started only there, and on another site its levels may differ. Of the four sites that F has, only three were calculated.", "The study in r²SCAN has these doubts. At a charge of −1, but for the move of the conduction-band bottom to HSE06's, electrons are bound hardly more deeply than in the perfect crystal, if at all, and may lie on the host. So that charge isn't counted. Whether a charge more negative than +1 is stable isn't known, since that turns on an energy that this method can't give. The hybrid ran only on its structures, so a level beside a charge of −1 isn't settled here either.", "As the Fermi level rises through the gap, the defect's charge seems to go from +2 to +1, then −1. (+2/+1) lies 0.52 eV above the valence-band top and 10.66 eV below the conduction-band bottom. (+1/−1) isn't settled, and came out 6.74 eV above the valence-band top and 4.45 eV below the conduction-band bottom. It takes more than one electron at once (negative U), and there the charge 0 lies 1.02 eV higher.", "Counting from the valence-band top, the study from r²SCAN's energies, in HSE06's gap of 7.5 eV, has (+1/−1) at 4.22 eV. That puts (+1/−1) 3.32 eV below HSE06's conduction-band bottom. Not all of that study's levels are settled.", "At a charge of +1, its nearest Be (at first 1.58 Å away) moves about 0.4 Å outwards, its nearest H (at first 1.77 Å away) moves about 0.35 Å outwards, and its nearest Li (at first 1.89 Å away) moves about 0.75 Å outwards. At a charge of +2, with one unpaired electron and 56% of the atoms' spin on one N, its nearest Be (at first 1.58 Å away) moves about 0.35 Å outwards, its nearest H (at first 1.77 Å away) moves about 0.4 Å outwards, and its nearest Li (at first 1.89 Å away) moves about 0.6 Å outwards. At a charge of −1, one H atom nearby moves 2.1 Å, into the empty site, and then has 1 H at 1.44 Å and 1 Be at 1.45 Å.", "At a charge of +2, DD-RSH-CAM leaves a force of 2.1 eV/Å, net of any in the perfect cell, on an atom, so that state might gain up to some tenths of an eV by relaxing.", "In the study in r²SCAN, the last hole at a charge of +2 is bound hardly more deeply, if at all, than one that traps itself in the perfect crystal, which gains 2.02 eV with its self-interaction avoided. So it may belong or pass to the host, and that charge may not be stable. In our tests on seven alkali halides, DD-RSH-CAM's gap was within 0.45 eV of the measured one in five, and 0.8 and 1.3 eV too wide in the two fluorides. So this gap may be too wide, and levels may lie nearer one edge or both than is given."]}, "run_times": {"this_property": ["Our DFT code, r²SCAN DFPT permittivity and Born charges with their ground state (52 atoms, 24 k-points, further k-points of its own for the field's response): 47 s on 16 vCPUs (Intel Xeon).", "Our DFT code, RPA@r²SCAN dielectric matrix at one q-point with its ground state (52 atoms, 2 k-points, 1,815 empty bands, 150 eV screening cutoff): 2.2 min on 16 vCPUs (Intel Xeon).", "Our DFT code, DD-RSH-CAM single point (52 atoms, 18 k-points): 3.2 min on 16 vCPUs (Intel Xeon).", "Our DFT code, DD-RSH-CAM's screened stand-in single point with band energies (52 atoms, 18 k-points, bands at 1 k-point): 3.8 min on 16 vCPUs (Intel Xeon).", "Our DFT code, r²SCAN single point (52 atoms, 24 k-points): 36 s on 4 vCPUs (Intel Xeon).", "Our DFT code, r²SCAN single point (52 atoms, 90 k-points): 9 s on 16 vCPUs (AMD EPYC).", "Our DFT code, HSE06 single point with band energies (52 atoms, 18 k-points, bands at 1 k-point): 1.9 min on 16 vCPUs (AMD EPYC).", "Our DFT code, r²SCAN single point with band energies (52 atoms, 54 k-points, bands at 4 k-points): 16 s on 16 vCPUs (AMD EPYC).", "Our DFT code, r²SCAN DFPT Γ-point phonons, permittivity and Born charges with their ground state (52 atoms, 24 k-points, further k-points of its own for the field's response): 70 s on 16 vCPUs (AMD EPYC).", "pydefect, finite-size charge corrections, 22 runs: 2 to 3 s each on 4 vCPUs, summing to 46 s.", "Its runs, timed or not, include those on the perfect crystal, and the semilocal search for the defect's structures."]}}